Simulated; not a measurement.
{"subject": "Diffusion of one P adatom on bare α-quartz SiO₂(0001), closed by siloxane bridges", "series": ["Adatoms on bare α-quartz SiO₂(0001), closed by siloxane bridges, in which the adatom changes", "P adatoms on bare faces of compounds and semiconductors, in which the substrate changes"], "substrate": "The cell has H₁₄O₇₇Si₃₅ and one adatom, in 12.88 × 12.88 Å at 120°, and is 23.4 Å high. The slab was cut from the bulk crystal, with five planes of Si. Its lowest layers are held at the bulk's places, and their cut bonds are capped with OH. Its top was annealed with the learned potential PET-MAD-S 1.6, and r²SCAN+rVV10 then chose among several forms. Its lattice constants are r²SCAN+rVV10's. Its highest filled level lies at its back. The clean slab was relaxed in each semilocal method, also from one random shake, which found nothing lower by over 0.02 eV.", "method": {"r²SCAN+rVV10": "Plane-wave PAW in the DFT code, with a cutoff of 570 eV (the middle of a smooth one), 2 × 2 k-points centred on Γ, Gaussian smearing of 0.01 eV extrapolated to zero, and a dipole correction. Spin is collinear, with a free moment. Each site and saddle is converged to 0.03 eV/Å on DFT's own forces, and each saddle's DFT curvature along its path is negative or nearly zero, unless a doubt says otherwise. Forces had an SCF tolerance of 1e-6 eV an atom, which is looser than the default. Each energy had the default, and the program's search for lower electronic states.", "rev-vdW-DF2": "Converged in the same way in the same cell, with a cutoff of 510 eV. r²SCAN+rVV10's points didn't give its barriers, so it had a search of its own, from those paths.", "PBEsol": "Converged in the same way in the same cell, with a cutoff of 510 eV. r²SCAN+rVV10's points didn't give its barriers, so it had a search of its own, from those paths.", "HSE06+D3(BJ)": "Single points on r²SCAN+rVV10's structures, at 510 eV, with the search for lower electronic states. D3 has its published weights, under which its coefficients can jump along a path, so the barriers are HSE06's without it. Only each route's highest saddle was repeated.", "search": "The learned potential PET-MAD-S v1.6.0 and then PET-OMat-S v1.0.0, corrected to this case's 606 r²SCAN+rVV10 points, proposed the structures. From 18 unlike places it found 29 sites and traced 63 paths between sites. Exchange with the surface's atoms isn't covered. Every energy here is DFT's, but which sites a saddle joins, and the stability of each point in other directions, rest on that corrected potential. Routes that stop at a minimum beneath the surface weren't sought.", "left_out": "The energies have no zero-point or thermal part, and no spin–orbit coupling. The cell is neutral, and the surface has no defects but those named."}, "known_errors": ["Against 87 measured barriers on flat faces, mostly of metals, r²SCAN+rVV10's median error is 26% (0.08 eV), more often too high than too low, which misses our mark of 20%. Between cases that share an adatom or a substrate and differ by over 0.1 eV, it has the right order in 169 of 186 pairs, with a mean error of 47% of the mean difference. The measurements have errors too, and those of different laboratories sometimes differ severalfold. Only 9 of them aren't on metals (Ge(001), Si(001), TiO2(110), graphene), and there the median error is 31% (0.09 eV), or 26% in PBEsol.", "Against 26 measured adsorption energies of metal atoms, nearly all on metals, r²SCAN+rVV10's median error is 26% (0.53 eV; always guessing the measured median gives 15%), and it binds too strongly in 21. That misses our mark of 10%.", "A harder search from other starts, begun on another potential, was made for 19 random cases of this sort (4 slower ones, on the less symmetric faces above all, had not ended, and may do worse). It changed 1 of 18 barriers by over 0.03 eV (+0.12 eV), and 3 more had a value in only one of the searches. Rearranged structures are only met by chance, and it met one over 0.1 eV below the usual search's lowest in 4 of those cases. In one its lowest site was 0.1 eV (3%) lower.", "Thicker or wider slabs of this sort weren't tried with an adatom."], "meanings": "An adsorption energy is from the clean slab and the free atom, and is negative where the atom binds. A barrier for hopping is the highest saddle on the lowest route that was found from the adatom's lowest site to a copy of it, less that site's energy. A structure counts as rearranged, and not as a site, if an atom of the slab has left its place, or if the adatom lies over 2 Å below where it would touch the slab from above (by covalent radii).", "doubts": ["Some of these results are doubtful; see the notes after them."], "energies_eV": {"adsorption energy": {"r²SCAN+rVV10": -0.111, "rev-vdW-DF2": -0.123, "PBEsol": -0.015, "HSE06+D3(BJ)": -0.175}}, "not_found": ["r²SCAN+rVV10 has no barrier for hopping in the easiest direction, as it didn't converge on the starting site.", "rev-vdW-DF2 has no barrier for hopping in the easiest direction, as it didn't converge on the starting site.", "PBEsol has no barrier for hopping in the easiest direction, as it didn't converge on the starting site.", "r²SCAN+rVV10 has no barrier for hopping in any other direction, as it didn't converge on the starting site.", "rev-vdW-DF2 has no barrier for hopping in any other direction, as it didn't converge on the starting site.", "PBEsol has no barrier for hopping in any other direction, as it didn't converge on the starting site."], "agreement_between_methods": ["The adsorption energy spans 0.160 eV among these 4 methods, or 151% of their mean size.", "They agree on the sign of each energy that more than one of them gives."], "sites_and_saddles_in_r²SCAN+rVV10": {"lowest site": {"nearest_neighbours_A": "1 O at 3.55, 1 O at 3.62, 1 O at 3.63, 1 O at 4.06, 1 O at 4.19, 1 Si at 4.41, 1 Si at 4.43, 1 Si at 4.51", "height_over_the_clean_slab's_outermost_atom_A": 2.95, "most_displaced_atom_of_the_slab": "O, by 0.01 Å", "adatom's_Bader_charge_e": 0.02, "adatom's_Hirshfeld_moment_muB": 2.91, "cell's_moment_muB": 3.0, "highest_filled_and_lowest_empty_level_at_the_sampled_k_points_from_the_vacuum_eV": {"r²SCAN+rVV10": [-6.54, -3.28], "HSE06+D3(BJ)": [-6.97, -3.03]}, "atoms_around_the_adatom_A": "P 0.00 0.00 0.00; O -1.49 0.47 -3.18; O 0.62 -2.01 -2.95; O 1.68 1.08 -3.03; O -0.30 2.77 -2.95; O -2.00 -2.11 -3.02"}, "other site 1": {"energy_over_the_lowest_site_eV": 0.016, "nearest_neighbours_A": "1 O at 3.41, 1 O at 3.98, 1 O at 4.01, 1 Si at 4.02, 1 O at 4.05, 1 Si at 4.11", "height_over_the_clean_slab's_outermost_atom_A": 3.14, "most_displaced_atom_of_the_slab": "O, by 0.03 Å", "adatom's_Bader_charge_e": 0.01, "adatom's_Hirshfeld_moment_muB": 2.91, "cell's_moment_muB": 3.0, "highest_filled_and_lowest_empty_level_at_the_sampled_k_points_from_the_vacuum_eV": {"r²SCAN+rVV10": [-6.63, -3.33]}, "atoms_around_the_adatom_A": "P 0.00 0.00 0.00; O 0.18 -0.23 -3.39; O -1.25 1.98 -3.22; O 1.37 2.08 -3.14; Si 0.10 1.33 -3.79; O -2.31 -1.10 -3.14; Si -0.86 -1.39 -3.78"}}, "in_the_other_searches": {"rev-vdW-DF2": {"lowest site": {"nearest_neighbours_A": "1 O at 3.57, 1 O at 3.60, 1 O at 3.61, 1 O at 4.10, 1 O at 4.24, 1 Si at 4.45, 1 Si at 4.48, 1 Si at 4.53, 1 O at 4.56", "size_of_the_adatom's_moment_muB": 2.9}}, "PBEsol": {"lowest site": {"nearest_neighbours_A": "1 O at 3.80, 1 O at 3.86, 1 O at 3.90, 1 O at 4.29, 1 O at 4.40, 1 Si at 4.66, 1 Si at 4.67, 1 Si at 4.78", "size_of_the_adatom's_moment_muB": 2.93}}}, "clean_surface": {"band_edges_on_a_Γ_centred_3x3_mesh_from_the_vacuum_eV": {"r²SCAN+rVV10": [-8.75, -2.25], "HSE06+D3(BJ)": [-9.68, -1.99]}, "the_same_at_the_k_points_of_the_adatom's_runs,_which_can_miss_the_edges": {"r²SCAN+rVV10": [-8.75, -2.25], "HSE06+D3(BJ)": [-9.68, -1.99]}}, "free_atom": {"moment_muB": {"r²SCAN+rVV10": 3.0, "rev-vdW-DF2": 3.0, "PBEsol": 3.0, "HSE06+D3(BJ)": 3.0}}, "notes_on_the_results": {"doubts": ["The search in rev-vdW-DF2 ended with a site or path that DFT hadn't converged and that might change a barrier."]}, "run_times": ["r²SCAN+rVV10 relaxation of a clean slab (126 atoms): 133 s on 16 vCPUs (AMD EPYC).", "search for sites and paths on the learned potential PET-MAD-S v1.6.0 (127 atoms): 3,898 s on 16 vCPUs (AMD EPYC).", "r²SCAN+rVV10 single points that steer the search in the DFT code, 49 runs (127 atoms): 154 to 953 s each on 16 vCPUs (AMD EPYC, AMD EPYC 9755, Intel Xeon, Intel Xeon 6975P-C, Intel Xeon Platinum 8175M, Intel Xeon Platinum 8488C).", "search for sites and paths on the learned potential PET-OMat-S v1.0.0, corrected to the DFT points so far, 38 runs (127 atoms): 838 to 7,400 s each on 16 vCPUs (AMD EPYC, Intel Xeon).", "r²SCAN+rVV10 points that settle a minimum, and its search for lower states, in the DFT code, 5 runs (127 atoms): 1,339 to 3,248 s each on 16 vCPUs (AMD EPYC, Intel Xeon).", "r²SCAN+rVV10 points that settle a saddle, and its search for lower states, in the DFT code, 11 runs (127 atoms): 395 to 8,886 s each on 16 vCPUs (AMD EPYC, AMD EPYC 9755, Intel Xeon).", "r²SCAN+rVV10 single points that steer the search in the DFT code, 30 runs (127 atoms): 13 to 31 s each on one H100.", "r²SCAN+rVV10 points that settle a minimum, and its search for lower states, in the DFT code, 6 runs (127 atoms): 84 to 153 s each on one H100.", "r²SCAN+rVV10 points that settle a saddle, and its search for lower states, in the DFT code, 25 runs (127 atoms): 61 to 248 s each on one H100.", "r²SCAN+rVV10 single point of a clean slab, with the search for lower states, in the DFT code (126 atoms): 94 s on 16 vCPUs (AMD EPYC).", "r²SCAN+rVV10 states of a free atom in the DFT code (1 atoms): 82 s on 8 vCPUs (Intel Xeon).", "r²SCAN+rVV10 single point of a clean slab, for its band edges, in the DFT code (126 atoms): 9 s on one H200.", "rev-vdW-DF2 relaxation of a clean slab, 2 runs (126 atoms): 51 to 111 s each on 16 vCPUs (AMD EPYC).", "rev-vdW-DF2 single point of a clean slab, with the search for lower states, in the DFT code (126 atoms): 117 s on 16 vCPUs (AMD EPYC).", "rev-vdW-DF2 states of a free atom in the DFT code (1 atoms): 55 s on 8 vCPUs (AMD EPYC 9755).", "rev-vdW-DF2 points that settle a minimum, and its search for lower states, in the DFT code, 12 runs (127 atoms): 42 to 110 s each on one H100.", "rev-vdW-DF2 single points that steer the search in the DFT code, 35 runs (127 atoms): 12 to 31 s each on one H100.", "rev-vdW-DF2 points that settle a saddle, and its search for lower states, in the DFT code, 38 runs (127 atoms): 47 to 170 s each on one H100.", "PBEsol relaxation of a clean slab, 2 runs (126 atoms): 35 to 86 s each on 16 vCPUs (AMD EPYC).", "PBEsol single point of a clean slab, with the search for lower states, in the DFT code (126 atoms): 106 s on 16 vCPUs (AMD EPYC).", "PBEsol states of a free atom in the DFT code (1 atoms): 15 s on 8 vCPUs (AMD EPYC).", "PBEsol points that settle a minimum, and its search for lower states, in the DFT code, 12 runs (127 atoms): 45 to 135 s each on one H100.", "PBEsol single points that steer the search in the DFT code, 60 runs (127 atoms): 11 to 28 s each on one H100.", "PBEsol points that settle a saddle, and its search for lower states, in the DFT code, 49 runs (127 atoms): 38 to 204 s each on one H100.", "HSE06+D3(BJ) single point of a clean slab, with the search for lower states, in the DFT code (126 atoms): 33 s on one H200.", "HSE06+D3(BJ) states of a free atom in the DFT code (1 atoms): 77 s on 8 vCPUs (Intel Xeon).", "HSE06+D3(BJ) single point of a clean slab, for its band edges, in the DFT code (126 atoms): 13 s on one H100.", "HSE06+D3(BJ) single points, with the search for lower states, in the DFT code (127 atoms): 71 s on one H100."]}